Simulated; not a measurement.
{"formula": "Ag2AlBSe4", "space_group": "I-4", "property": "point defect", "of": {"defect": "Si on Al's site"}, "method": {"name": "HSE06 supercell at one k-point, with the atoms held where r²SCAN left them after a search in PBEsol, and corrected for its size", "program": "VASP 6.6.1, with our DFT code for the band gap and the permittivities, and pydefect 0.10.1 for the correction"}, "notes": ["Charges from +1 to −3 were calculated, in a supercell of 48 atoms whose images lie 10.6 Å apart. There, at one mean-value k-point, away from Γ, VASP relaxed 20 defect structures with PBEsol, and then, with r²SCAN, the best at each charge that the defect held. A relaxation stops, often at its first step in the second functional, once it is predicted to gain under 4 meV more in the first or 8 meV in the second, and that gain is counted. One that runs out of steps may have up to 50 meV left. The size correction (after Kumagai and Oba) uses a static permittivity of 8.7 to 9.8 by axis.", "Only the nearest neighbours are listed, so longer bonds may be left out.", "The remaining notes are on the crystal's structure and ground state.", "r²SCAN puts Cu's and Ag's filled d levels too high, so such a compound's gap is typically 0.6 to 1.1 eV too narrow, and can close."], "caution": "Some of these results are doubtful; see the notes after them.", "values": {"host_band_gap_eV": 2.36, "stable_charges": [1, -1], "transition_levels": [{"charges": "+1/-1", "above_valence_band_eV": 1.83, "below_conduction_band_eV": 0.54}]}, "structure": {"cell": {"a": 5.87, "c": 10.145}, "sites": [["Ag", "2a", 0, 0, 0], ["Ag", "2c", 0, 0.5, 0.25], ["Al", "2b", 0, 0, 0.5], ["B", "2d", 0, 0.5, 0.75], ["Se", "8g", 0.191, 0.2773, 0.635]], "relaxed_in": "r²SCAN", "starting_structure": "a calculated one from the Alexandria database"}, "ground_state": {"method": "r²SCAN", "program": "our DFT code", "energy_above_hull_meV_per_atom": 37, "magnetic_order": "none"}, "notes_on_the_results": {"notes": ["VASP then ran HSE06 on three of the defect's structures and on the perfect cell, with the atoms held. Those are the states that were stable in r²SCAN or might become so, and the hybrid hasn't tested any other charge. The valence-band top is the perfect cell's highest level, moved by r²SCAN's step from its k-point to the true top, and the gap of 2.4 eV is HSE06's by our DFT code.", "As the Fermi level rises through the gap, the defect's charge goes from +1 to −1. (+1/−1) lies 1.83 eV above the valence-band top and 0.54 eV below the conduction-band bottom. It takes more than one electron at once (negative U), and there the charge 0 lies 0.25 eV higher.", "Counting from the valence-band top, the study from r²SCAN's energies, in the same gap, has (+1/−1) at 1.73 eV.", "At a charge of +1, it has 4 Se at 2.33 Å, where Al had 4 Se at 2.40 Å. At a charge of −1, it has 3 Se at 2.44 Å and 2 Ag at 2.58 to 2.79 Å, where Al had 4 Se at 2.40 Å (of which 1 Se is now 3.74 Å away), and lies 1.6 Å off the site.", "At a charge of −3 at least one starting structure didn't settle, or rearranged the whole cell, and is left out."], "on_the_method": {"known_error": "Twenty donors' levels were 0.13 eV from measured ones on average, but the eight deeper than 0.1 eV were 0.3 off and the worst 1.2."}}, "run_times": {"this_property": ["Our DFT code, r²SCAN single point (8 atoms, 4×4×4 k-mesh): 5 s on 4 vCPUs (AMD EPYC 9R45).", "Our DFT code, HSE06 single point with band energies (8 atoms, 4×4×4 k-mesh, bands at 1 k-point): 47 s on 16 vCPUs (AMD EPYC).", "Our DFT code, r²SCAN single point with band energies (8 atoms, 5×5×5 k-mesh, bands at 4 k-points): 10 s on 4 vCPUs (AMD EPYC).", "Our DFT code, r²SCAN DFPT Γ-point phonons, permittivity and Born charges with their ground state (8 atoms, 5×5×5 k-mesh, further k-points of its own for the field's response): 48 s on 16 vCPUs (AMD EPYC).", "pydefect, finite-size charge corrections, 29 runs: 2 to 3 s each on 4 vCPUs, summing to 72 s.", "Its runs, timed or not, include those on the perfect crystal, and the semilocal search for the defect's structures."]}}